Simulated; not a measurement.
{"formula": "Zr2MoPd", "space_group": "P4/mmm", "property": "plasma frequency and Fermi velocity", "method": {"name": "r²SCAN", "program": "The DFT code and BoltzTraP2 26.3.1", "known_error": "In our tests on 28 metals, its plasma frequencies missed the measured ones by 13% in the median and were mostly too high, most of all in the magnets Fe and FeSn, at 1.7 and 2.6 times the measured."}, "notes": ["BoltzTraP2 interpolated the bands from 252 irreducible k-points. The sums over the Fermi surface are at 300 K, without spin–orbit coupling. The plasma frequency is Drude's, unscreened. All electrons are taken to have one mean free path λ, which isn't calculated. Correlations that make electrons heavier are left out."], "values": {"plasma_frequency_eV": 5.09, "rms_fermi_velocity_1e5_m_per_s": 4.74, "resistivity_times_mean_free_path_1e-16_ohm_m2": 10.2, "lowest_plasma_frequency_eV": 4.72, "highest_plasma_frequency_eV": 5.78, "resistivity_times_mean_free_path_along_best_axis_1e-16_ohm_m2": 8.7, "resistivity_times_mean_free_path_along_worst_axis_1e-16_ohm_m2": 11.1}, "structure": {"cell": {"a": 4.67, "c": 3.375}, "sites": [["Zr", "2e", 0, 0.5, 0.5], ["Mo", "1a", 0, 0, 0], ["Pd", "1c", 0.5, 0.5, 0]], "relaxed_in": "r²SCAN", "starting_structure": "a calculated one from the Alexandria database"}, "ground_state": {"method": "r²SCAN", "program": "dft", "energy_above_hull_meV_per_atom": 66, "magnetic_order": "none"}, "notes_on_the_results": {"notes": ["The plasma frequency is 4.72 eV in the ab plane and 5.78 along c, with a root mean square of 5.09. On their own k-mesh, these sums have 0.81 states per eV and atom at the Fermi level.", "The resistivity times λ is 11.1 × 10⁻¹⁶ Ω m² in the ab plane and 8.70 along c, with a harmonic mean of 10.2.", "The remaining notes are on the crystal's structure and ground state.", "The crystal lies 66 meV per atom above another structure of this formula, one from OQMD in space group P4/mmm too but with its atoms arranged differently."]}, "run_times": {"this_property": ["r²SCAN single point with band energies, 3 runs (4 atoms, 588 k-points): from 11 s (bands at 110 k-points) to 19 s (bands at 320 k-points) on 4 vCPUs (Intel Xeon), summing to 43 s.", "BoltzTraP2, band interpolation and Boltzmann transport, 2 runs (4 atoms, 5 bands): 9 s (110 irreducible k-points) and 9 s (252 irreducible k-points) on 4 vCPUs (AMD EPYC).", "Together these used 4.1 vCPU-minutes."]}}